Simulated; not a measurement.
{"formula": "CaCu2Sb2", "space_group": "I4/mmm", "property": "Mössbauer parameters", "of": {"nucleus": "121Sb"}, "method": {"name": "r²SCAN", "program": "dft", "known_error": "In our tests its isomer shifts missed 16 measured ones by 0.5 mm/s on average, and its quadrupole couplings missed 83 measured ones of various elements, three of them Sb's, by 10% in the median."}, "notes": ["The parameters are for atoms at rest. Velocities are for the γ ray of 37.13 keV. The coupling is eQVzz, for the ground level's tabulated quadrupole moment Q of −543 mb (Stone, IAEA, INDC(NDS)-0833, 2021).", "The isomer shift is against InSb, from the density at the nucleus by a straight line that is fitted to the measured shifts of 16 sites. In our tests that line put InSb itself at +0.47 mm/s, and not at zero. How well it ranks similar crystals hasn't been tested.", "Spin–orbit coupling is left out, which can move the gradients at and beside Sb. In our tests it moved some heavy elements' by next to nothing, and Bi's in Bi₂Se₃ by over half."], "caution": "The crystal's structure or ground state is in some doubt; see the notes after the results.", "structure": {"cell": {"a": 4.345, "c": 11.646}, "sites": [["Ca", "2a", 0, 0, 0], ["Cu", "4d", 0, 0.5, 0.25], ["Sb", "4e", 0, 0, 0.3725]], "relaxed_in": "r²SCAN", "starting_structure": "a calculated one from the Open Quantum Materials Database"}, "values": {"sites": {"Sb": {"isomer_shift_mm_per_s": 0.53, "quadrupole_coupling_mm_per_s": -10.2, "Vzz_1e21_V_per_m2": 23.3, "asymmetry": 0, "Vzz_axis": "along c"}}}, "ground_state": {"method": "r²SCAN", "program": "dft", "energy_above_hull_meV_per_atom": 103, "magnetic_order": "none"}, "notes_on_the_results": {"notes": ["By Löwdin's projections, Sb's valence shell holds 1.67 s and 3.99 p electrons, of which the p orbital along the axis of Vzz holds 1.13 electrons, and the two across it 1.43 each on average. These counts move charge from anions to cations, so they compare only between sites with like neighbours, and to about 0.03 electron. In our tests such counts followed large changes of a gradient, but not always those of about 10%. In a few test crystals an s electron was worth about −19 mm/s of shift, and a p electron +1.", "The remaining notes are on the crystal's structure and ground state.", "Another structure of this formula, one built by analogy with a form of SrCu₂Sb₂, in space group P4/nmm, lies 59 meV per atom below the crystal."]}, "run_times": {"this_property": ["r²SCAN single point with electric field gradients (5 atoms, 4,000 k-points): 16 s on 16 vCPUs (Intel Xeon).", "r²SCAN single point with electric field gradients (5 atoms, 1,728 k-points): 18 s on 4 vCPUs (Intel Xeon).", "r²SCAN single point (5 atoms, 864 k-points): 19 s on 4 vCPUs (Intel Xeon).", "Together these used 6.7 vCPU-minutes."]}}